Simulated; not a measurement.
{"formula": "V2Mo2O11", "space_group": "R-3m", "property": "a calculation that gave no result", "of": {"calculation": "the study of a defect", "settings": {"put": "vacancy", "on": "O", "light": true}}, "method": {"name": "the study of a defect, for the crystal as relaxed in r²SCAN+rVV10", "program": "VASP 6.6.1"}, "caution": "The crystal's structure or ground state is in some doubt; see the notes after the results.", "structure": {"cell": {"a": 5.393, "c": 24.456}, "sites": [["V", "6c", 0, 0, 0.1304], ["Mo", "6c", 0, 0, 0.387], ["O", "6c", 0, 0, 0.317], ["O", "9d", 0.5, 0, 0.5], ["O", "18h", 0.1559, 0.8441, 0.0795]], "relaxed_in": "r²SCAN+rVV10", "starting_structure": "a calculated one from the Open Quantum Materials Database"}, "ground_state": {"method": "r²SCAN+rVV10", "program": "our DFT code", "energy_above_hull_meV_per_atom": 117, "magnetic_order": "none"}, "notes_on_the_results": {"notes": ["Its levels aren't settled, since at a charge of +2 a run didn't finish or didn't settle, and at a charge of 0 the whole cell rearranged. Started from the same rearrangement, the perfect supercell falls by 0.88 eV in PBEsol, so at the search's rough settings the crystal itself isn't stable.", "The remaining notes are on the crystal's structure and ground state.", "At its size, the gap in r²SCAN+rVV10 is typically 20 to 40% too narrow, by our tests, and can be under half the real one."]}, "run_times": {"this_calculation": ["Our DFT code, r²SCAN single point, 2 runs (15 atoms): 6 s (49 k-points) and 24 s (196 k-points) on 4 vCPUs.", "Our DFT code, r²SCAN single point with band energies (15 atoms, 108 k-points, bands at 90 k-points): 7 s on 16 vCPUs (AMD EPYC).", "Our DFT code, r²SCAN single point with band energies, 2 runs (15 atoms, 108 k-points): 5 s (bands at 4 k-points) and 6 s (bands at 26 k-points) on 4 vCPUs.", "Our DFT code, HSE06 single point with band energies (15 atoms, 108 k-points, bands at 3 k-points): 1.8 min on 16 vCPUs (AMD EPYC).", "Our DFT code, r²SCAN DFPT Γ-point phonons, permittivity and Born charges with their ground state (15 atoms, 108 k-points, further k-points of its own for the field's response): 2.5 min on 4 vCPUs (Intel Xeon Platinum 8488C).", "pydefect, finite-size charge corrections, 2 runs: 2 to 3 s each on 4 vCPUs (Intel Xeon)."]}}